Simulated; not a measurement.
{"formula": "CrZrF6", "space_group": "I4/mmm", "property": "phonon spectrum", "method": {"name": "harmonic phonons by finite displacements in r²SCAN+U", "program": "Our DFT code for the forces and phonopy 4.13 for the interpolation, with our own scripts for the force constants and sums", "known_error": "In our tests of r²SCAN, 11 of 136 crystals with a measured structure had an imaginary mode, and in 7 crystals whose lowest mode was at 20i to 73i cm⁻¹, VASP's lay within 9 cm⁻¹ of it."}, "notes": ["The force constants are from frozen waves at 5 distinct wavevectors, on a superlattice that is at least 11 Å across.", "Its magnetic state has less symmetry than its space group, as has any distortion that comes with it, which can split modes, and where it makes two kinds of one named point, the softer is listed.", "The LO–TO splitting is from Born charges and ε∞ found by perturbation theory in our DFT code with PBEsol+U, on the crystal as relaxed in PBEsol+U, with a U of 2.8 eV on Cr, so the longitudinal modes and the highest frequency are less sure than the rest.", "The optical frequencies at Γ are without the shift of the longitudinal modes.", "The zone's boundary is listed only where a wave doubles the cell.", "The dispersion's lines are in the reciprocal axes of the conventional cell, and run from Γ up to the wave that doubles the primitive cell. A point with * is interpolated, which is least sure for the lowest branches, and can make a real mode imaginary. At ζ = 0 the longitudinal modes have their shift for that direction. The moments make some equivalent directions unlike. Each line is only one of those, and its indices don't say which.", "A negative frequency is an imaginary one.", "Wavevectors q are in the reciprocal axes of the conventional cell.", "The remaining notes are on the crystal's structure and ground state.", "In our tests on five chlorides and bromides, the gap in r²SCAN with a U was up to 1.5 eV too narrow. We have tested no fluoride, whose gap may be several eV too narrow.", "r²SCAN+U can choose the wrong magnetic order, or give one to a crystal that really has none.", "With a U, an order of the d orbitals can distort a crystal far more than it really does."], "caution": "Some of these results are doubtful; see the notes after them.", "values": {"has_imaginary_modes": true, "most_imaginary_frequency_cm-1": -24, "most_imaginary_at": "Γ", "highest_frequency_cm-1": 652, "optical_frequencies_at_gamma_cm-1": [-24, -19, -19, 100, 100, 146, 182, 195, 195, 216, 217, 217, 242, 327, 327, 443, 490, 510, 515, 515, 646], "highest_longitudinal_frequency_at_gamma_cm-1": 652, "frequencies_at_zone_boundary_cm-1": {"q = (0, 0, 1)": [-24, 30, 30, 83, 83, 101, 119, 119, 129, 150, 192, 192, 194, 194, 245, 263, 335, 335, 443, 515, 515, 534, 573, 635], "q = (1/2, 1/2, 0)": [-16, 55, 59, 74, 82, 127, 133, 135, 155, 166, 173, 177, 177, 192, 223, 231, 347, 366, 477, 515, 516, 517, 594, 615], "q = (1/2, 0, 1/2)": [71, 72, 74, 81, 86, 114, 114, 135, 164, 170, 204, 208, 209, 210, 233, 254, 268, 291, 422, 497, 506, 532, 643, 648]}, "dispersion_cm-1": {"(ζ, 0, 0)": {"ζ = 0": [-24, -19, -19, 0, 0, 0, 100, 110, 146, 182, 195, 216, 217, 217, 227, 242, 327, 327, 443, 490, 510, 515, 646, 652], "ζ = 1/4*": [34, 35, 38, 52, 65, 88, 105, 124, 141, 175, 195, 213, 217, 229, 229, 239, 302, 311, 432, 491, 513, 524, 645, 652], "ζ = 1/2*": [56, 71, 79, 83, 91, 110, 115, 131, 159, 170, 204, 205, 207, 212, 247, 251, 268, 291, 422, 492, 521, 532, 635, 649], "ζ = 3/4*": [54, 68, 75, 84, 99, 107, 117, 125, 136, 137, 195, 195, 202, 213, 232, 259, 307, 320, 431, 499, 525, 529, 604, 640], "ζ = 1": [-24, 30, 30, 83, 83, 101, 119, 119, 129, 150, 192, 192, 194, 194, 245, 263, 335, 335, 443, 515, 515, 534, 573, 635]}, "(ζ, ζ, 0)": {"ζ = 0": [-24, -19, -19, 0, 0, 0, 100, 110, 146, 182, 195, 216, 217, 217, 227, 242, 327, 327, 443, 490, 510, 515, 646, 652], "ζ = 1/8*": [-18, 26, 28, 34, 38, 76, 102, 114, 143, 178, 193, 214, 218, 223, 235, 236, 302, 331, 447, 491, 511, 514, 645, 650], "ζ = 1/4*": [-17, 44, 47, 71, 85, 105, 109, 134, 140, 174, 185, 209, 220, 221, 223, 230, 287, 340, 459, 493, 514, 515, 633, 644], "ζ = 3/8*": [-17, 52, 54, 88, 98, 118, 130, 131, 148, 172, 173, 173, 199, 200, 222, 232, 337, 345, 474, 503, 515, 516, 609, 627], "ζ = 1/2": [-16, 55, 59, 74, 82, 127, 133, 135, 155, 166, 173, 177, 177, 192, 223, 231, 347, 366, 477, 515, 516, 517, 594, 615]}, "(0, 0, ζ)": {"ζ = 0": [-24, -19, -19, 0, 0, 0, 100, 100, 146, 195, 195, 210, 217, 217, 241, 242, 327, 327, 443, 490, 515, 515, 630, 646], "ζ = 1/4*": [-24, -6, -5, 22, 22, 45, 103, 104, 147, 195, 195, 198, 214, 214, 243, 243, 328, 328, 443, 494, 515, 515, 625, 645], "ζ = 1/2*": [-24, 15, 15, 51, 51, 85, 111, 112, 148, 164, 195, 195, 206, 206, 244, 250, 331, 331, 443, 503, 515, 515, 611, 642], "ζ = 3/4*": [-24, 26, 26, 73, 74, 108, 117, 117, 131, 149, 194, 194, 197, 197, 245, 259, 333, 333, 443, 515, 515, 520, 589, 637], "ζ = 1": [-24, 30, 30, 83, 83, 101, 119, 119, 129, 150, 192, 192, 194, 194, 245, 263, 335, 335, 443, 515, 515, 534, 573, 635]}}, "density_of_states": {"bin_width_cm-1": 40, "percent_of_modes": [2, 13, 12, 11, 10, 15, 3, 4, 4, 0, 2, 2, 9, 3, 0, 5, 3], "percent_imaginary": 0.4}, "mean_frequency_cm-1": null, "zero_point_energy_meV_per_atom": null, "vibrational_entropy_J_per_K_mol_atoms": null, "isochoric_heat_capacity_J_per_K_mol_atoms": null}, "structure": {"cell": {"a": 5.701, "c": 8.592}, "sites": [["Cr", "2a", 0, 0, 0], ["Zr", "2b", 0, 0, 0.5], ["F", "4e", 0, 0, 0.2689], ["F", "8h", 0.2484, 0.2484, 0]], "relaxed_in": "r²SCAN+U (U = 1 eV on Cr)", "starting_structure": "a calculated one from the Materials Project"}, "ground_state": {"method": "r²SCAN+U", "program": "our DFT code", "energy_above_hull_meV_per_atom": 37, "magnetic_order": "antiferromagnetic"}, "notes_on_the_results": {"notes": ["There are imaginary modes at 4 of the 5 wavevectors that were calculated. The lowest calculated mode is 24i cm⁻¹ at Γ. It has 100% of its kinetic energy on F, and moves the atoms mostly perpendicular to c. F moves furthest. So the crystal would probably distort at 0 K, unless zero-point motion prevents it. Heat can make such a structure stable, which harmonic phonons can't show.", "The sums over the modes don't count as values, since they need every mode to be real. With every imaginary mode, which is 0.4% of all, taken as a real one of the same size, the sums over the zone give a mean frequency of 256 cm⁻¹, a zero-point energy of 47.6 meV per atom, and at 298 K an entropy of 28.9 and a heat capacity of 21.3 J/(K·mol of atoms). The lowest gap in the spectrum runs from 366 to 422 cm⁻¹.", "The forces are those of its calculated antiferromagnetic order at 0 K.", "Its d or f orbitals are ordered, and how its modes split depends on which of their states the search found.", "The remaining notes are on the crystal's structure and ground state.", "The crystal's relaxation began in space group Fm-3m with 8 atoms in the primitive cell, and didn't keep that symmetry.", "The lowest calculated mixture of competing phases rests on the fitted energy of Cr, with which that metal's compounds are usually off by 0.1 eV for each of its atoms, and seldom by over 0.3. Alloys and other metal-rich compounds of Cr are left out in r²SCAN+U, and one of them might lower the mixture."]}, "run_times": {"this_property": ["Our DFT code, r²SCAN+U single point, 38 runs (spin-polarised): from 12 s (16 atoms, 108 k-points) to 2.3 min (32 atoms, 54 k-points) on 16 vCPUs (AMD EPYC), summing to 40 min.", "Our DFT code, PBEsol+U single point, 5 runs (16 atoms, spin-polarised): from 6 s (32 k-points) to 16 s (150 k-points) on 4 vCPUs (AMD EPYC), summing to 48 s.", "Our DFT code, PBEsol+U search for the lowest filling of the orbitals, 2 runs (16 atoms, 8 k-points, spin-polarised, light settings): 4 to 9 s each on 4 vCPUs (AMD EPYC).", "Our DFT code, PBEsol+U relaxation (16 atoms, 32 k-points, spin-polarised, 5 steps): 15 s on 4 vCPUs (AMD EPYC).", "Our DFT code, PBEsol+U single point with band energies, 2 runs (16 atoms, 150 k-points, spin-polarised): 8 s (bands at 25 k-points) and 14 s (bands at 59 k-points) on 16 vCPUs (AMD EPYC).", "Our DFT code, PBEsol+U DFPT permittivity and Born charges with their ground state (16 atoms, 72 k-points, 288-point k-mesh for the field's response in a reduced basis, spin-polarised): 3.9 min on 16 vCPUs (AMD EPYC).", "phonopy, phonon spectrum and thermal properties from given force constants (8 atoms): 2 s on 4 vCPUs (Intel Xeon).", "phonopy, phonon density of states from given force constants (8 atoms): 2 s on 4 vCPUs (Intel Xeon).", "phonopy, phonon dispersion from given force constants (8 atoms): 2 s on 4 vCPUs (AMD EPYC).", "Together these used 12 vCPU-hours."]}}